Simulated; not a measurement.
{"formula": "RhSi", "space_group": "Pnma", "property": "thermal expansion", "method": {"name": "the quasi-harmonic approximation to first order (Grüneisen's relation), by finite displacements in r²SCAN", "program": "Our DFT code for the forces and stresses, with our own scripts for the phonons and their sums", "known_error": "In our test of r²SCAN on 24 metals, mostly elements, the mean coefficient near 300 K was typically 10% from the measured one, and nine in ten were within 27%, while along an axis r²SCAN and PBEsol differed by up to 7 × 10⁻⁶/K in seven metals, and by 17 in a layered one. Our tests gave crystals with little or no gap a smearing of 0.25 eV, which is wider than this record's, and coarser k-meshes."}, "notes": ["The phonons are frozen waves at 3 special wavevectors, in supercells of up to 32 atoms, with the crystal pulled and pushed by up to 0.8%.", "The modes and the stiffness are kept as at 0 K, so above 300 K a real crystal's coefficient usually rises further than these do.", "The full quasi-harmonic approximation, which lets the crystal soften as it swells, is no surer than the first order. Here the full approximation takes each frequency as a straight line in the strain. In our test on seven cubic crystals, a fifth to a third of its rise over the first-order value came from that simplification.", "In our test, a finer set of wavevectors typically moved the Grüneisen parameter of a group of modes by under 0.1, but by up to 0.4, and its mean frequency by up to 6%.", "The listed modes are at the volume of 0 K, and their Grüneisen parameters are for pressure from all sides. A single mode's is less sure than a group's, above all at a low frequency.", "In a metal the axes are much less sure than their mean.", "Left out are defects, melting and other changes of phase, and any anharmonicity beyond the modes' shift with strain.", "A mean coefficient is over the directions, and at one temperature unless a range is named. The bulk moduli are Reuss's bound. Those at 0 and 300 K are the static lattice's at those temperatures' volumes, so they have only the softening that comes from swelling. The modes are grouped by frequency, and their Grüneisen parameters are weighted by heat capacity. Those, the thermal pressures and any compliances are at the volume of 0 K with zero-point motion, and the mean coefficient is the thermal pressure over three times the modulus there.", "Wavevectors q are in the reciprocal axes of the conventional cell."], "caution": "Some of these results are doubtful; see the notes after them.", "values": {"mean_linear_expansion_at_300_K_1e-6_per_K": 8.5, "expansion_by_axis_at_300_K_1e-6_per_K": {"a": 6.5, "b": 19.8, "c": -0.7}, "thermal_pressure_by_axis_at_300_K_MPa_per_K": {"a": 5.1, "b": 5.3, "c": 4.1}, "compliances_at_0_K_per_TPa": {"S11": 2.79, "S22": 6.84, "S33": 4.18, "S12": -0.99, "S13": -0.64, "S23": -2.76}, "mean_linear_expansion_by_temperature_1e-6_per_K": {"100 K": 4.3, "200 K": 7.4, "300 K": 8.5, "400 K": 9.0, "500 K": 9.3, "700 K": 9.6, "1000 K": null, "1300 K": null}, "mean_linear_expansion_from_300_to_1000_K_1e-6_per_K": null, "fully_quasi_harmonic_expansion_at_300_K_1e-6_per_K": 9.0, "electrons_part_of_expansion_1e-6_per_K": 0.2, "mean_gruneisen_parameter_at_300_K": 1.9, "mean_frequency_by_half_of_the_modes_cm-1": {"lower": 162, "upper": 337}, "gruneisen_parameter_by_half_of_the_modes": {"lower": 1.9, "upper": 1.8}, "part_of_mean_expansion_by_half_of_the_modes_1e-6_per_K": {"lower": 4.6, "upper": 3.7}, "thermal_pressure_at_300_K_MPa_per_K": 5.1, "zero_point_swelling_percent_of_volume": 0.48, "volume_at_300_K_Å3_per_atom": 13.79, "density_at_300_K_g_per_cm3": 7.89, "static_bulk_modulus_GPa": 203, "bulk_modulus_at_0_K_GPa": 199, "bulk_modulus_at_300_K_GPa": 194, "heat_capacity_at_constant_pressure_at_300_K_J_per_K_mol_atoms": 22.4, "specific_heat_at_300_K_J_per_g_K": 0.342, "electrons_part_of_heat_capacity_J_per_K_mol_atoms": 0.2, "calculated_wavevectors": [{"at": "q = (1/2, 0, 0)", "percent_of_zone": 25.0, "modes_as_cm-1_and_gruneisen_parameter": [[94, 1.8], [94, 1.8], [95, 2.0], [95, 2.0], [135, 1.1], [135, 1.1], [190, 1.33], [190, 1.33], [203, 1.26], [203, 1.26], [217, 1.59], [217, 1.59], [269, 1.36], [269, 1.36], [286, 2.43], [286, 2.43], [294, 1.58], [294, 1.58], [343, 1.67], [343, 1.67], [383, 2.17], [383, 2.17], [399, 1.77], [399, 1.77]]}, {"at": "q = (1/2, 1/4, 0)", "percent_of_zone": 50.0, "modes_as_cm-1_and_gruneisen_parameter": [[84, 3.6], [84, 3.6], [123, 2.6], [123, 2.6], [131, 1.8], [131, 1.8], [198, 1.73], [198, 1.73], [200, 1.38], [200, 1.38], [210, 1.31], [210, 1.31], [267, 2.05], [267, 2.05], [288, 1.88], [288, 1.88], [336, 1.9], [336, 1.9], [355, 1.53], [355, 1.53], [374, 1.92], [374, 1.92], [404, 1.55], [404, 1.55]]}, {"at": "q = (1/2, 1/2, 0)", "percent_of_zone": 25.0, "modes_as_cm-1_and_gruneisen_parameter": [[145, 2.8], [145, 2.8], [145, 2.8], [145, 2.8], [174, 1.84], [174, 1.84], [174, 1.84], [174, 1.84], [209, 1.46], [209, 1.46], [209, 1.46], [209, 1.46], [279, 2.05], [279, 2.05], [279, 2.05], [279, 2.05], [358, 1.73], [358, 1.73], [358, 1.73], [358, 1.73], [392, 1.54], [392, 1.54], [392, 1.54], [392, 1.54]]}]}, "measured": ["Measured: density 8.071 g/cm³ (MnP type, X-ray density).", "Measured on SiRh (P21/c): volume 13.04 Å³/atom (diffraction)."], "structure": {"cell": {"a": 5.545, "b": 3.089, "c": 6.379}, "sites": [["Rh", "4c", 0.0021, 0.25, 0.2026], ["Si", "4c", 0.1838, 0.25, 0.5568]], "relaxed_in": "r²SCAN", "starting_structure": "a calculated one from the Materials Project"}, "ground_state": {"method": "r²SCAN", "program": "our DFT code", "energy_above_hull_meV_per_atom": 0, "magnetic_order": "none"}, "notes_on_the_results": {"notes": ["The wavevectors were chosen by the learned potentials PET-OMAD and PET-MAD, which give 8.0 and 13.0 × 10⁻⁶/K for the mean coefficient at 300 K, on structures that the potentials relaxed and DFT didn't. To judge by them, this set may miss the mean coefficient by 0.2 × 10⁻⁶/K, and an axis by 1.5.", "By 1000 K its length along an axis has changed by over 1.7%, beyond which this first-order theory isn't trusted. At face value, and if the crystal stays solid, its mean coefficients in 10⁻⁶/K are 9.9 at 1000 K, 10.1 at 1300 K and an average of 9.5 from 300 to 1000 K, none of which is counted as a result.", "No mode at these wavevectors has a negative Grüneisen parameter.", "In DFT the crystal has no imaginary mode at the wavevectors that were calculated for these numbers, near the volume that zero-point motion gives it. The electrons are smeared by 0.1 eV, which can hide an instability that comes from states near the Fermi level. The crystal is stable throughout the zone in the learned potentials PET-OMAD, PET-MAD and PET-OMat, on structures that the potentials relaxed and DFT didn't.", "A separate calculation of its harmonic spectrum, by frozen waves, found no imaginary mode at its own wavevectors.", "The remaining notes are on the crystal's structure and ground state.", "Only estimates put some other structures of this formula higher, so one may still be lower. They rest partly on a stored DFT result in VASP's r²SCAN, shifted by a fit to the scale of our DFT code's r²SCAN, and partly on a structure that a learned potential relaxed, and DFT didn't."]}, "run_times": {"this_property": ["The learned potential PET-OMAD, relaxation, and quasi-harmonic phonons in supercells (8-atom unit cell): 1.8 min on 4 vCPUs (AMD EPYC).", "The learned potential PET-MAD, relaxation, and quasi-harmonic phonons in supercells (8-atom unit cell): 2.4 min on 4 vCPUs (AMD EPYC).", "The learned potential PET-OMat, relaxation, and quasi-harmonic phonons in supercells (8-atom unit cell): 1.8 min on 4 vCPUs (AMD EPYC).", "Our DFT code, r²SCAN single point, 84 runs: from 27 s (8 atoms, 2,160 k-points) to 12 min (32 atoms, 168 k-points) on 4 vCPUs (Intel Xeon), summing to 4.8 h.", "Together these used 20 vCPU-hours."]}}